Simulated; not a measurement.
{"material": "amorphous Zr₇₂Ta₂₈ oxide", "nominal_atomic_percent": {"O": 68.15, "Ta": 8.92, "Zr": 22.93}, "how_its_cells_were_made": "The learned potential PET-MAD-S 1.6 cooled 6 melts of about 100 atoms (starting temperature 4000 to 4500 K) at 87 to 98 K/ps, with its pressure corrected to DFT's, to 45% of their starting temperature, and then to 300 K in a few ps. VASP, in r²SCAN+rVV10 without spin, then relaxed each glass's atoms and volume at 0 K. Springs kept the hot anions from pairing. So fast a quench leaves more disorder than a real glass has, and the composition may really crystallise or unmix.", "cell": "Number 3 of 6. One cell's values scatter about the glass's.", "atoms_in_the_cell": {"O": 66, "Ta": 8, "Zr": 23}, "structure": {"method": "A learned potential's quench, last relaxed in r²SCAN+rVV10 by our DFT code.", "cubic_cell_side_angstrom": 10.859, "positions_angstrom": {"O": [[4.38, 10.83, 4.01], [0.13, 9.02, 2.61], [9.36, 5.36, 7.24], [2.49, 5.56, 1.26], [5.23, 1.59, 6.15], [8.29, 9.85, 10.78], [5.18, 5.46, 2.15], [0.37, 1.35, 9.0], [1.92, 10.67, 5.51], [5.49, 7.34, 9.57], [3.11, 1.61, 9.55], [2.48, 9.46, 9.93], [1.17, 7.87, 4.76], [9.69, 1.95, 2.07], [0.45, 1.83, 4.19], [2.67, 2.27, 6.89], [1.82, 4.13, 9.48], [5.93, 9.92, 9.94], [6.77, 10.1, 6.26], [7.51, 0.35, 1.98], [7.44, 5.74, 3.77], [5.03, 2.91, 2.32], [8.77, 1.48, 10.42], [2.94, 4.66, 6.28], [8.41, 10.77, 8.18], [4.73, 0.57, 0.76], [4.93, 3.95, 7.81], [3.09, 6.22, 4.04], [8.08, 7.27, 6.04], [8.25, 4.3, 1.89], [5.56, 7.69, 4.23], [8.17, 7.89, 8.7], [2.58, 8.13, 2.33], [8.91, 1.54, 6.16], [0.01, 3.55, 0.56], [9.45, 10.59, 3.91], [3.6, 8.6, 5.78], [7.61, 3.1, 7.52], [8.74, 4.15, 9.78], [6.12, 1.5, 8.97], [4.82, 6.51, 6.79], [10.63, 6.38, 9.36], [8.09, 6.47, 0.06], [1.17, 7.58, 0.06], [6.87, 2.83, 0.33], [10.03, 8.98, 6.0], [10.64, 5.98, 1.59], [2.01, 0.35, 2.21], [10.83, 9.21, 8.72], [1.13, 4.13, 3.2], [5.62, 4.4, 5.05], [3.26, 2.75, 4.45], [9.96, 6.7, 3.88], [10.72, 10.44, 0.56], [2.71, 2.67, 1.4], [8.17, 8.22, 1.94], [9.54, 3.75, 4.93], [6.88, 5.49, 8.51], [0.88, 5.5, 5.28], [2.95, 6.73, 8.78], [4.87, 4.63, 10.16], [5.45, 8.28, 1.31], [0.32, 3.2, 7.09], [1.04, 7.29, 7.22], [7.28, 2.38, 3.99], [4.11, 10.54, 7.64]], "Ta": [[4.35, 3.28, 6.05], [3.74, 10.41, 5.76], [4.72, 5.99, 8.65], [1.31, 7.96, 9.06], [8.96, 3.09, 0.55], [8.64, 6.1, 9.11], [9.35, 3.45, 6.71], [1.8, 2.49, 8.57]], "Zr": [[9.12, 9.96, 1.89], [1.44, 3.47, 5.2], [0.4, 9.74, 4.54], [4.08, 10.7, 9.57], [3.99, 4.22, 1.08], [6.54, 3.97, 3.16], [8.25, 9.1, 7.0], [6.82, 0.64, 0.16], [6.38, 6.43, 5.38], [3.94, 1.19, 2.48], [4.42, 7.29, 2.67], [6.98, 1.07, 7.12], [0.89, 2.38, 2.22], [2.69, 6.71, 5.98], [0.9, 5.4, 10.85], [9.92, 10.81, 9.57], [8.76, 6.34, 2.29], [1.58, 9.42, 1.2], [9.1, 1.71, 4.1], [6.51, 3.52, 9.25], [6.86, 8.26, 10.83], [10.26, 6.85, 5.86], [1.17, 6.32, 3.21]]}}, "density": {"method": "The volume that VASP's r²SCAN+rVV10 gave after the learned potential's quench.", "known_error": "It was 4% from the measured density (root mean square) in 45 oxide glasses and dense films.", "g_per_cm3": 5.97}, "thermal_conductivity": {"method": "Calculated by the harmonic theory of Allen and Feldman, in r²SCAN+rVV10 without spin, by our plane-wave PAW DFT code. That relaxed the cell's atoms again at its volume, to 0.003 eV/Å, and found its force constants by perturbation theory, at 500 eV and Γ. They were interpolated to 4×4×4 wavevectors, with the long-ranged forces of the Born charges. A mode's diffusivity sums its couplings to the others by the heat flux, and we gave that sum's delta function a Gaussian's standard deviation of 1.1 meV, which is four spacings of the lower half of the modes. The modes have Bose–Einstein statistics, and the structure is frozen at every temperature. Anharmonicity, the long free paths of sound waves, any electrons' heat and a film's interfaces are left out.", "known_error": "It usually reads low, and it failed its check on films. For about 55 bulk oxide glasses at room temperature, it gave a median 0.8 of the measured value, and 0.65 to 1.1 for eight in ten. About a quarter of those were measured as diffusivities, which we multiplied by our own heat capacities. For 19 oxide and nitride films the median was 0.8 too, but that range was 0.5 to 1.6, and it predicted the changes between one laboratory's films no better than assuming none. In–Zn and In–Ga–Zn oxides read 0.45 to 0.75, and no oxide of Hf or Zr could be checked. Other temperatures are nearly unchecked, and the cold values can be much lower still, as Si₃N₄'s was at 100 K.", "at_300_k_w_per_m_k": 0.888, "along_x_y_and_z_at_300_k_w_per_m_k": [0.939, 0.859, 0.866], "by_temperature_w_per_m_k": {"100 K": 0.443, "150 K": 0.616, "200 K": 0.738, "250 K": 0.826, "300 K": 0.888, "400 K": 0.967, "500 K": 1.01, "600 K": 1.04}}, "dielectric_response": {"method": "Perturbation theory in r²SCAN+rVV10 by our DFT code, on a shifted 2×2×2 mesh, with the ions' part from the harmonic modes at Γ. One soft mode can dominate that part in a cell.", "known_error": "These weren't themselves checked against measurements. In 356 oxide cells both constants were a median 2% above those of a method in VASP, whose static constant erred by about 25% against measured oxides. That one was 1.6 to 1.8 times too high for five of nine films with much La or Zr, and only 0.4 to 0.6 of the four highest measured constants, those of Nb₂O₅, SrTa₂O₆, LaLuO₃ and a bismuth borate.", "electronic_dielectric_constant": 4.49, "static_dielectric_constant": 21.4, "mean_born_charges_e": {"O": -2.57, "Ta": 6.1, "Zr": 5.25}}, "run_times": ["r²SCAN+rVV10 relaxation, perturbation theory with a field and Allen–Feldman sums in our DFT code (97 atoms): 469 s on 16 vCPUs (AMD EPYC)."]}